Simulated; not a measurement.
{"series": "Binding of C₂H₄NO₂⁻, to give M(III) with 1 × glycinate, at a net charge of +2", "what_changes": "the element M", "about": "These values are gathered from the members' own records, and the series may have further members that aren't given here. A pair of members is compared in the methods that have both. The methods disagree on it if two put it in opposite orders, each by more than any stated margin, and it's otherwise too close to tell if one is within that margin. Signs are counted likewise. A percentage is null where the mean size is within the margin. Agreement between methods doesn't show that they're right.", "quantities": [{"quantity": "log₁₀ K of binding, with 12 outer waters", "methods_and_checks": ["Single points in def2-TZVPD and SMD water, with any CCSD(T) in a local approximation (DLPNO) and near its basis limit, on B3LYP-D4's structures and vibrations of the lowest forms that a learned potential proposed, at 25 °C. Any CCSD(T) has ωB97M-V's outer waters. All methods share their arrangements, which scatter by about 6 kJ/mol a solute, so small differences between members may be chance. Against 553 binding constants that were measured, or follow from measured constants, ωB97M-V's values with 12 outer waters were 2.5 powers of ten off on average (50% of their mean size), with a mean error of +1.8. The other methods' average misses were: PBE0-D3(BJ) 3.3, r²SCAN-D4 2.9, CCSD(T) 2.5 (on 131). Between like-charged cases that differ only in the ion or the ligand, the 2741 changes were off by 67% of their measured mean size, and 92% of the 1754 of a power of ten or more had the right sign. Within one oxidation state, the 2708 changes were off by 67% of their measured mean size, and 92% of the 1736 of a power of ten or more had the right sign. The check of ωB97M-V, whose marks were 2 powers of ten, 50% and 85%, was missed."], "members": [{"member": "Al", "note": "[Al(H₂O)₆]³⁺ + C₂H₄NO₂⁻ ⇌ [Al(C₂H₄NO₂)(H₂O)₄]²⁺ + 2 H₂O.", "ωB97M-V": 8.1, "PBE0-D3(BJ)": 9.1, "r²SCAN-D4": 7.5, "CCSD(T)": 9.0}, {"member": "Sc", "note": "[Sc(H₂O)₇]³⁺ + C₂H₄NO₂⁻ ⇌ [Sc(C₂H₅NO₂)(OH)(H₂O)₄]²⁺ + 2 H₂O.", "ωB97M-V": 8.0, "PBE0-D3(BJ)": 8.6, "r²SCAN-D4": 8.5, "CCSD(T)": 8.8}, {"member": "Ti", "note": "[Ti(H₂O)₆]³⁺ + C₂H₄NO₂⁻ ⇌ [Ti(C₂H₅NO₂)(OH)(H₂O)₄]²⁺ + H₂O.", "ωB97M-V": 9.5, "PBE0-D3(BJ)": 9.0, "r²SCAN-D4": 9.8}, {"member": "V", "note": "[V(H₂O)₆]³⁺ + C₂H₄NO₂⁻ ⇌ [V(C₂H₅NO₂)(OH)(H₂O)₄]²⁺ + H₂O.", "ωB97M-V": 8.6, "PBE0-D3(BJ)": 9.2, "r²SCAN-D4": 9.7}, {"member": "Cr", "note": "[Cr(H₂O)₆]³⁺ + C₂H₄NO₂⁻ ⇌ [Cr(C₂H₄NO₂)(H₂O)₄]²⁺ + 2 H₂O.", "ωB97M-V": 10.9, "PBE0-D3(BJ)": 11.8, "r²SCAN-D4": 10.0}, {"member": "Mn", "note": "[Mn(H₂O)₆]³⁺ + C₂H₄NO₂⁻ ⇌ [Mn(C₂H₅NO₂)(OH)(H₂O)₄]²⁺ + H₂O.", "ωB97M-V": 13.2, "PBE0-D3(BJ)": 13.1, "r²SCAN-D4": 12.8}, {"member": "Fe", "note": "[Fe(H₂O)₆]³⁺ + C₂H₄NO₂⁻ ⇌ [Fe(C₂H₅NO₂)(OH)(H₂O)₄]²⁺ + H₂O.", "ωB97M-V": 9.8, "PBE0-D3(BJ)": 10.0, "r²SCAN-D4": 10.1}, {"member": "Co", "note": "[Co(H₂O)₆]³⁺ + C₂H₄NO₂⁻ ⇌ [Co(C₂H₄NO₂)(H₂O)₄]²⁺ + 2 H₂O.", "ωB97M-V": 18.6, "PBE0-D3(BJ)": 19.6, "r²SCAN-D4": 19.2, "CCSD(T)": 23.8}, {"member": "Ga", "note": "[Ga(H₂O)₆]³⁺ + C₂H₄NO₂⁻ ⇌ [Ga(C₂H₄NO₂)(H₂O)₄]²⁺ + 2 H₂O.", "ωB97M-V": 9.1, "PBE0-D3(BJ)": 10.3, "r²SCAN-D4": 8.4, "CCSD(T)": 11.6}, {"member": "Y", "note": "[Y(H₂O)₈]³⁺ + C₂H₄NO₂⁻ ⇌ [Y(C₂H₄NO₂)(H₂O)₆]²⁺ + 2 H₂O.", "ωB97M-V": 5.0, "PBE0-D3(BJ)": 7.1, "r²SCAN-D4": 4.7, "CCSD(T)": 6.3}, {"member": "Mo", "note": "[Mo(H₂O)₆]³⁺ + C₂H₄NO₂⁻ ⇌ [Mo(C₂H₄NO₂)(H₂O)₄]²⁺ + 2 H₂O.", "ωB97M-V": 9.0, "PBE0-D3(BJ)": 10.4, "r²SCAN-D4": 8.3}, {"member": "Ru", "note": "[Ru(H₂O)₆]³⁺ + C₂H₄NO₂⁻ ⇌ [Ru(C₂H₄NO₂)(H₂O)₄]²⁺ + 2 H₂O.", "ωB97M-V": 12.9, "PBE0-D3(BJ)": 14.0, "r²SCAN-D4": 12.7}, {"member": "Rh", "note": "[Rh(H₂O)₆]³⁺ + C₂H₄NO₂⁻ ⇌ [Rh(C₂H₄NO₂)(H₂O)₄]²⁺ + 2 H₂O. Its record lists a doubt.", "ωB97M-V": 18.1, "PBE0-D3(BJ)": 19.2, "r²SCAN-D4": 18.0, "CCSD(T)": 22.8}, {"member": "In", "note": "[In(H₂O)₆]³⁺ + C₂H₄NO₂⁻ ⇌ [In(C₂H₄NO₂)(H₂O)₄]²⁺ + 2 H₂O.", "ωB97M-V": 9.1, "PBE0-D3(BJ)": 9.5, "r²SCAN-D4": 7.6, "CCSD(T)": 10.9}, {"member": "La", "note": "[La(H₂O)₉]³⁺ + C₂H₄NO₂⁻ ⇌ [La(C₂H₄NO₂)(H₂O)₈]²⁺ + H₂O.", "ωB97M-V": 2.5, "PBE0-D3(BJ)": 3.0, "r²SCAN-D4": 2.7}, {"member": "Ce", "note": "[Ce(H₂O)₈]³⁺ + C₂H₄NO₂⁻ ⇌ [Ce(C₂H₄NO₂)(H₂O)₇]²⁺ + H₂O.", "ωB97M-V": 5.9, "PBE0-D3(BJ)": 3.9, "r²SCAN-D4": 5.7}, {"member": "Ir", "note": "[Ir(H₂O)₆]³⁺ + C₂H₄NO₂⁻ ⇌ [Ir(C₂H₄NO₂)(H₂O)₄]²⁺ + 2 H₂O.", "ωB97M-V": 18.5, "PBE0-D3(BJ)": 20.0, "r²SCAN-D4": 19.0, "CCSD(T)": 22.4}, {"member": "Au", "note": "[Au(H₂O)₄]³⁺ + C₂H₄NO₂⁻ ⇌ [Au(C₂H₅NO₂)(OH)(H₂O)₂]²⁺ + H₂O. Its record lists a doubt.", "ωB97M-V": 19.4, "PBE0-D3(BJ)": 18.8, "r²SCAN-D4": 17.2, "CCSD(T)": 23.8}, {"member": "Bi", "note": "[Bi(H₂O)₈]³⁺ + C₂H₄NO₂⁻ ⇌ [Bi(C₂H₅NO₂)(OH)(H₂O)₃]²⁺ + 4 H₂O.", "ωB97M-V": 9.2, "PBE0-D3(BJ)": 11.3, "r²SCAN-D4": 9.4, "CCSD(T)": 13.1}], "agreement": {"margin": 0.5, "all methods": {"on_each_member's_sign": {"agree": 19, "disagree": 0}, "on_each_pair's_order": {"agree": 130, "disagree": 10, "too_close_to_tell": 31}}, "PBE0-D3(BJ) against ωB97M-V": {"on_each_member's_sign": {"agree": 19, "disagree": 0}, "on_each_pair's_order": {"agree": 138, "disagree": 4, "too_close_to_tell": 29}, "mean_difference": 0.658, "mean_absolute_difference_as_percent_of_the_mean_size": 9.2, "mean_absolute_difference_in_changes_between_members_as_percent_of_their_mean_size": 20.1}, "r²SCAN-D4 against ωB97M-V": {"on_each_member's_sign": {"agree": 19, "disagree": 0}, "on_each_pair's_order": {"agree": 138, "disagree": 4, "too_close_to_tell": 29}, "mean_difference": -0.216, "mean_absolute_difference_as_percent_of_the_mean_size": 5.6, "mean_absolute_difference_in_changes_between_members_as_percent_of_their_mean_size": 16.3}, "CCSD(T) against ωB97M-V": {"on_each_member's_sign": {"agree": 10, "disagree": 0}, "on_each_pair's_order": {"agree": 37, "disagree": 0, "too_close_to_tell": 8}, "mean_difference": 2.94, "mean_absolute_difference_as_percent_of_the_mean_size": 23.9, "mean_absolute_difference_in_changes_between_members_as_percent_of_their_mean_size": 31.6}}}, {"quantity": "log₁₀ K of binding, with no outer waters", "methods_and_checks": ["Single points in def2-TZVPD and SMD water, with any CCSD(T) in a local approximation (DLPNO) and near its basis limit, on B3LYP-D4's structures and vibrations of the lowest forms that a learned potential proposed, at 25 °C. Each species' form was chosen by ωB97M-V, allowing for outer waters, and so needn't be its lowest without them, or in another method. Against 553 binding constants that were measured, or follow from measured constants, ωB97M-V's values with no outer waters were 9.3 powers of ten off on average (185% of their mean size), with a mean error of +9.3. The other methods' average misses were: PBE0-D3(BJ) 10.0, r²SCAN-D4 10.1, LC-ωPBE-D3(BJ) 10.4, CCSD(T) 9.1 (on 188). Between like-charged cases that differ only in the ion or the ligand, the 2741 changes were off by 121% of their measured mean size, and 93% of the 1754 of a power of ten or more had the right sign. Within one oxidation state, the 2708 changes were off by 120% of their measured mean size, and 93% of the 1736 of a power of ten or more had the right sign. The check of ωB97M-V, whose marks were 2 powers of ten, 50% and 85%, was missed."], "members": [{"member": "Al", "note": "[Al(H₂O)₆]³⁺ + C₂H₄NO₂⁻ ⇌ [Al(C₂H₄NO₂)(H₂O)₄]²⁺ + 2 H₂O.", "ωB97M-V": 19.6, "PBE0-D3(BJ)": 20.4, "r²SCAN-D4": 19.1, "LC-ωPBE-D3(BJ)": 21.1, "CCSD(T)": 20.5}, {"member": "Sc", "note": "[Sc(H₂O)₇]³⁺ + C₂H₄NO₂⁻ ⇌ [Sc(C₂H₅NO₂)(OH)(H₂O)₄]²⁺ + 2 H₂O.", "ωB97M-V": 17.5, "PBE0-D3(BJ)": 18.2, "r²SCAN-D4": 19.2, "LC-ωPBE-D3(BJ)": 18.5, "CCSD(T)": 18.4}, {"member": "Ti", "note": "[Ti(H₂O)₆]³⁺ + C₂H₄NO₂⁻ ⇌ [Ti(C₂H₅NO₂)(OH)(H₂O)₄]²⁺ + H₂O.", "ωB97M-V": 22.0, "PBE0-D3(BJ)": 23.2, "r²SCAN-D4": 24.5, "LC-ωPBE-D3(BJ)": 22.5}, {"member": "V", "note": "[V(H₂O)₆]³⁺ + C₂H₄NO₂⁻ ⇌ [V(C₂H₅NO₂)(OH)(H₂O)₄]²⁺ + H₂O.", "ωB97M-V": 22.6, "PBE0-D3(BJ)": 24.1, "r²SCAN-D4": 26.0, "LC-ωPBE-D3(BJ)": 23.5}, {"member": "Cr", "note": "[Cr(H₂O)₆]³⁺ + C₂H₄NO₂⁻ ⇌ [Cr(C₂H₄NO₂)(H₂O)₄]²⁺ + 2 H₂O.", "ωB97M-V": 23.0, "PBE0-D3(BJ)": 24.3, "r²SCAN-D4": 24.0, "LC-ωPBE-D3(BJ)": 24.8}, {"member": "Mn", "note": "[Mn(H₂O)₆]³⁺ + C₂H₄NO₂⁻ ⇌ [Mn(C₂H₅NO₂)(OH)(H₂O)₄]²⁺ + H₂O.", "ωB97M-V": 29.9, "PBE0-D3(BJ)": 31.2, "r²SCAN-D4": 32.7, "LC-ωPBE-D3(BJ)": 30.8}, {"member": "Fe", "note": "[Fe(H₂O)₆]³⁺ + C₂H₄NO₂⁻ ⇌ [Fe(C₂H₅NO₂)(OH)(H₂O)₄]²⁺ + H₂O.", "ωB97M-V": 24.3, "PBE0-D3(BJ)": 25.6, "r²SCAN-D4": 27.4, "LC-ωPBE-D3(BJ)": 25.6}, {"member": "Co", "note": "[Co(H₂O)₆]³⁺ + C₂H₄NO₂⁻ ⇌ [Co(C₂H₄NO₂)(H₂O)₄]²⁺ + 2 H₂O.", "ωB97M-V": 30.6, "PBE0-D3(BJ)": 32.1, "r²SCAN-D4": 32.1, "LC-ωPBE-D3(BJ)": 33.2, "CCSD(T)": 35.8}, {"member": "Ga", "note": "[Ga(H₂O)₆]³⁺ + C₂H₄NO₂⁻ ⇌ [Ga(C₂H₄NO₂)(H₂O)₄]²⁺ + 2 H₂O.", "ωB97M-V": 21.9, "PBE0-D3(BJ)": 22.8, "r²SCAN-D4": 21.9, "LC-ωPBE-D3(BJ)": 23.3, "CCSD(T)": 24.3}, {"member": "Y", "note": "[Y(H₂O)₈]³⁺ + C₂H₄NO₂⁻ ⇌ [Y(C₂H₄NO₂)(H₂O)₆]²⁺ + 2 H₂O.", "ωB97M-V": 10.3, "PBE0-D3(BJ)": 11.0, "r²SCAN-D4": 10.1, "LC-ωPBE-D3(BJ)": 11.3, "CCSD(T)": 11.6}, {"member": "Mo", "note": "[Mo(H₂O)₆]³⁺ + C₂H₄NO₂⁻ ⇌ [Mo(C₂H₄NO₂)(H₂O)₄]²⁺ + 2 H₂O.", "ωB97M-V": 21.1, "PBE0-D3(BJ)": 22.7, "r²SCAN-D4": 22.0, "LC-ωPBE-D3(BJ)": 22.4}, {"member": "Ru", "note": "[Ru(H₂O)₆]³⁺ + C₂H₄NO₂⁻ ⇌ [Ru(C₂H₄NO₂)(H₂O)₄]²⁺ + 2 H₂O.", "ωB97M-V": 28.3, "PBE0-D3(BJ)": 30.2, "r²SCAN-D4": 30.2, "LC-ωPBE-D3(BJ)": 29.8}, {"member": "Rh", "note": "[Rh(H₂O)₆]³⁺ + C₂H₄NO₂⁻ ⇌ [Rh(C₂H₄NO₂)(H₂O)₄]²⁺ + 2 H₂O. Its record lists a doubt.", "ωB97M-V": 31.2, "PBE0-D3(BJ)": 33.0, "r²SCAN-D4": 32.9, "LC-ωPBE-D3(BJ)": 32.9, "CCSD(T)": 35.9}, {"member": "In", "note": "[In(H₂O)₆]³⁺ + C₂H₄NO₂⁻ ⇌ [In(C₂H₄NO₂)(H₂O)₄]²⁺ + 2 H₂O.", "ωB97M-V": 19.6, "PBE0-D3(BJ)": 20.7, "r²SCAN-D4": 19.9, "LC-ωPBE-D3(BJ)": 20.9, "CCSD(T)": 21.5}, {"member": "La", "note": "[La(H₂O)₉]³⁺ + C₂H₄NO₂⁻ ⇌ [La(C₂H₄NO₂)(H₂O)₈]²⁺ + H₂O.", "ωB97M-V": 5.2, "PBE0-D3(BJ)": 6.4, "r²SCAN-D4": 6.5, "LC-ωPBE-D3(BJ)": 5.3}, {"member": "Ce", "note": "[Ce(H₂O)₈]³⁺ + C₂H₄NO₂⁻ ⇌ [Ce(C₂H₄NO₂)(H₂O)₇]²⁺ + H₂O.", "ωB97M-V": 8.0, "PBE0-D3(BJ)": 7.1, "r²SCAN-D4": 8.7, "LC-ωPBE-D3(BJ)": 7.2}, {"member": "Ir", "note": "[Ir(H₂O)₆]³⁺ + C₂H₄NO₂⁻ ⇌ [Ir(C₂H₄NO₂)(H₂O)₄]²⁺ + 2 H₂O.", "ωB97M-V": 30.5, "PBE0-D3(BJ)": 32.3, "r²SCAN-D4": 32.2, "LC-ωPBE-D3(BJ)": 32.0, "CCSD(T)": 34.4}, {"member": "Au", "note": "[Au(H₂O)₄]³⁺ + C₂H₄NO₂⁻ ⇌ [Au(C₂H₅NO₂)(OH)(H₂O)₂]²⁺ + H₂O. Its record lists a doubt.", "ωB97M-V": 42.6, "PBE0-D3(BJ)": 44.5, "r²SCAN-D4": 44.4, "LC-ωPBE-D3(BJ)": 43.1, "CCSD(T)": 47.0}, {"member": "Bi", "note": "[Bi(H₂O)₈]³⁺ + C₂H₄NO₂⁻ ⇌ [Bi(C₂H₅NO₂)(OH)(H₂O)₃]²⁺ + 4 H₂O.", "ωB97M-V": 19.4, "PBE0-D3(BJ)": 19.8, "r²SCAN-D4": 19.5, "LC-ωPBE-D3(BJ)": 21.2, "CCSD(T)": 23.3}], "agreement": {"margin": 0.5, "all methods": {"on_each_member's_sign": {"agree": 19, "disagree": 0}, "on_each_pair's_order": {"agree": 155, "disagree": 5, "too_close_to_tell": 11}}, "PBE0-D3(BJ) against ωB97M-V": {"on_each_member's_sign": {"agree": 19, "disagree": 0}, "on_each_pair's_order": {"agree": 163, "disagree": 0, "too_close_to_tell": 8}, "mean_difference": 1.16, "mean_absolute_difference_as_percent_of_the_mean_size": 5.6, "mean_absolute_difference_in_changes_between_members_as_percent_of_their_mean_size": 7.0}, "r²SCAN-D4 against ωB97M-V": {"on_each_member's_sign": {"agree": 19, "disagree": 0}, "on_each_pair's_order": {"agree": 158, "disagree": 1, "too_close_to_tell": 12}, "mean_difference": 1.35, "mean_absolute_difference_as_percent_of_the_mean_size": 6.3, "mean_absolute_difference_in_changes_between_members_as_percent_of_their_mean_size": 13.2}, "LC-ωPBE-D3(BJ) against ωB97M-V": {"on_each_member's_sign": {"agree": 19, "disagree": 0}, "on_each_pair's_order": {"agree": 162, "disagree": 0, "too_close_to_tell": 9}, "mean_difference": 1.15, "mean_absolute_difference_as_percent_of_the_mean_size": 5.5, "mean_absolute_difference_in_changes_between_members_as_percent_of_their_mean_size": 8.0}, "CCSD(T) against ωB97M-V": {"on_each_member's_sign": {"agree": 10, "disagree": 0}, "on_each_pair's_order": {"agree": 40, "disagree": 0, "too_close_to_tell": 5}, "mean_difference": 2.95, "mean_absolute_difference_as_percent_of_the_mean_size": 12.1, "mean_absolute_difference_in_changes_between_members_as_percent_of_their_mean_size": 18.5}}}, {"quantity": "the product's shortest bond from the centre to that ligand, in Å", "methods_and_checks": ["B3LYP-D4 in C-PCM water, with no outer waters. Each species' form was chosen by ωB97M-V, allowing for outer waters, and so needn't be its lowest without them, or in another method."], "members": [{"member": "Al", "note": "In [Al(C₂H₄NO₂)(H₂O)₄]²⁺.", "B3LYP-D4": 1.842}, {"member": "Sc", "note": "In [Sc(C₂H₅NO₂)(OH)(H₂O)₄]²⁺.", "B3LYP-D4": 2.259}, {"member": "Ti", "note": "In [Ti(C₂H₅NO₂)(OH)(H₂O)₄]²⁺.", "B3LYP-D4": 2.068}, {"member": "V", "note": "In [V(C₂H₅NO₂)(OH)(H₂O)₄]²⁺.", "B3LYP-D4": 1.991}, {"member": "Cr", "note": "In [Cr(C₂H₄NO₂)(H₂O)₄]²⁺.", "B3LYP-D4": 1.916}, {"member": "Mn", "note": "In [Mn(C₂H₅NO₂)(OH)(H₂O)₄]²⁺.", "B3LYP-D4": 1.943}, {"member": "Fe", "note": "In [Fe(C₂H₅NO₂)(OH)(H₂O)₄]²⁺.", "B3LYP-D4": 2.015}, {"member": "Co", "note": "In [Co(C₂H₄NO₂)(H₂O)₄]²⁺.", "B3LYP-D4": 1.858}, {"member": "Ga", "note": "In [Ga(C₂H₄NO₂)(H₂O)₄]²⁺.", "B3LYP-D4": 1.932}, {"member": "Y", "note": "In [Y(C₂H₄NO₂)(H₂O)₆]²⁺.", "B3LYP-D4": 2.277}, {"member": "Mo", "note": "In [Mo(C₂H₄NO₂)(H₂O)₄]²⁺.", "B3LYP-D4": 2.052}, {"member": "Ru", "note": "In [Ru(C₂H₄NO₂)(H₂O)₄]²⁺.", "B3LYP-D4": 1.966}, {"member": "Rh", "note": "In [Rh(C₂H₄NO₂)(H₂O)₄]²⁺.", "B3LYP-D4": 1.985}, {"member": "In", "note": "In [In(C₂H₄NO₂)(H₂O)₄]²⁺.", "B3LYP-D4": 2.143}, {"member": "La", "note": "In [La(C₂H₄NO₂)(H₂O)₈]²⁺.", "B3LYP-D4": 2.643}, {"member": "Ce", "note": "In [Ce(C₂H₄NO₂)(H₂O)₇]²⁺.", "B3LYP-D4": 2.532}, {"member": "Ir", "note": "In [Ir(C₂H₄NO₂)(H₂O)₄]²⁺.", "B3LYP-D4": 2.013}, {"member": "Au", "note": "In [Au(C₂H₅NO₂)(OH)(H₂O)₂]²⁺.", "B3LYP-D4": 2.029}, {"member": "Bi", "note": "In [Bi(C₂H₅NO₂)(OH)(H₂O)₃]²⁺.", "B3LYP-D4": 2.476}]}]}